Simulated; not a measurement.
{"material": "amorphous SiO₂/largely crystalline HfO₂ with an oxide layer of 75% Zr and 25% Ti", "family": "dipole layers between amorphous silica and largely crystalline hafnia", "design": {"dopant": "Zr", "codopant": "Ti", "share": 25}, "added_cations_1e14_per_cm2": {"Ti": 1.81, "Zr": 5.44}, "method": "Learned potentials made this structure. NEP89 quenched the two films, and PET-MAD relaxed them, and then, with every mass set to 25 u, melted the middle of the stack at 5000 K, held it at 3200 K for 4.5 ps, cooled it to 1400 K in 9 ps and then to 100 K, and relaxed it. r²SCAN at 500 eV (PAW, Γ point, dipole correction) then relaxed it for up to 12 steps, towards 0.12 eV/Å. Atoms tagged 0 stayed where the potentials put them, and those tagged 2 moved as one body. The undoped stacks' and crystalline oxides' values were calculated beforehand in the DFT code, with the same PAW files. A threshold shift is the vacuum step of a blank, which is the same stack with a layer of HfO₂, less this stack's.", "check_against_measurements": "This method missed its check: for six elements, differences between mean shifts were 0.32 V off, where 0.25 was allowed and predicting no change gives 0.44. That supports a large change's direction, and not its size. The other quantities are unchecked. Measured with Ti alone, in other stacks: about +0.25 V for 1 nm of its oxide (Maeng et al., Applied Physics Letters 96, 082905, 2010). No measured shift was compared for Zr.", "limits": "There is no silicon channel, gate metal or fixed charge, and the layer was put at the interface by hand. The potentials have no explicit long-range electrostatics. PET-MAD's energies favour large dipoles more than r²SCAN's do, so it probably exaggerates differences between layers. The slab's free faces can set its gap. The melt's height is fixed by an assumed volume for each oxide, which the added thickness mostly repeats.", "note": "This is one small glass. Its step scatters from glass to glass by 0.6 to 1.2 V, depending on the layer, so only the mean of many is a prediction. A state's shares are as the DFT code divides it among the atoms, and another division would give other shares.", "zero_of_the_shifts": "The blank only adds HfO₂ to HfO₂, which should shift nothing, yet its vacuum step lies 0.26 ± 0.05 V from that of the stack with no layer, for an unknown cause. So the zero of these shifts is unsure by about that much, and those from the blank were mostly more negative than the measured ones. This layer's mean shift is negative from the blank and positive from the stack with no layer, so the calculation doesn't show which way it moves a threshold.", "threshold_shift_of_all_cells_V": {"mean": -0.047, "standard_error": 0.061, "cells": 127, "mean_from_the_stack_with_no_layer": 0.218}, "r2SCAN": {"vacuum_step_hafnia_less_silica_eV": -1.342, "slab_gap_eV": 2.617, "highest_filled_state_shares": {"O": 0.95, "Si": 0.0, "Hf": 0.02, "Ti": 0.01, "Zr": 0.02}, "lowest_empty_state_shares": {"O": 0.19, "Si": 0.02, "Hf": 0.0, "Ti": 0.77, "Zr": 0.02}, "threshold_shift_V": -0.435, "largest_force_left_eV_per_angstrom": 0.098, "dopants": {"Ti": {"effective_coordination_number": 4.93, "oxygen_bond_angstrom": 1.913, "share_of_its_oxygens_on_Si": 0.64, "share_of_its_oxygens_on_Hf": 0.36}, "Zr": {"effective_coordination_number": 5.36, "oxygen_bond_angstrom": 2.085, "share_of_its_oxygens_on_Si": 0.31, "share_of_its_oxygens_on_Hf": 0.73}}, "Si_O_Si_bridges": 40, "oxygens_on_one_Si": 16, "O_O_bonds": 0}, "structure_from_the_learned_potentials": {"cell_angstrom": [10.5, 10.5, 30.0], "elements": "O O Si O Si Si Si O O O O Si O O O O O O O Si O Si O Si O Si Si O O Si O Si O O O O O Si O O Si O Si Si O O Si O O O O Si Si O O O Si O Si O O O O O O O O Si O Si Si O O O O O Hf O O Hf Hf Hf O O Hf O O O O O Hf O O Hf Hf Hf Hf O O O O O Hf O Hf O O O Hf O O O O O O O Hf Hf Hf Hf Hf O Hf Hf O O O O O O Hf O O Hf O O O Hf O O Hf O O O O O Ti Ti O O O Zr O Zr O Zr O Zr O Zr O O O O O O Zr O", "tags": "101011100100100101101010100100100100001110111010000001001110011101100010112121111111211222211212121111211221211222221111112121111111211112211111111111111111111111111111", "positions_angstrom": [[3.366, 1.53, 10.304], [4.858, 1.587, 7.868], [4.884, 6.692, 9.774], [4.294, 5.002, 6.946], [6.117, 3.807, 12.212], [3.204, 2.662, 11.458], [0.645, 9.922, 15.436], [9.667, 4.363, 6.35], [8.791, 8.791, 8.494], [0.658, 0.626, 16.482], [9.619, 6.216, 8.014], [8.195, 3.984, 6.971], [3.939, 5.681, 10.616], [8.882, 0.385, 5.399], [7.023, 5.058, 6.615], [10.253, 5.485, 12.155], [2.601, 3.229, 6.134], [4.656, 3.175, 11.824], [7.028, 4.155, 10.886], [2.325, 1.642, 6.235], [9.532, 9.744, 15.019], [7.65, 1.052, 6.245], [1.269, 8.517, 16.01], [9.894, 7.629, 8.75], [1.495, 10.491, 14.153], [5.708, 5.776, 7.203], [1.197, 8.036, 6.474], [6.106, 7.053, 16.142], [0.794, 8.129, 8.072], [0.125, 5.529, 6.92], [7.016, 9.009, 14.76], [8.999, 10.402, 8.499], [2.305, 1.253, 7.838], [5.754, 7.402, 10.969], [0.942, 1.291, 5.492], [7.701, 0.554, 7.797], [5.988, 5.991, 8.79], [3.509, 1.893, 8.745], [9.498, 0.17, 10.006], [7.705, 7.168, 12.883], [2.716, 5.513, 11.655], [0.524, 9.231, 5.622], [5.618, 8.186, 15.027], [2.38, 1.347, 14.132], [6.52, 3.2, 16.468], [8.339, 3.732, 8.568], [0.187, 6.97, 11.686], [3.242, 3.494, 8.754], [4.696, 9.592, 7.311], [5.389, 7.23, 6.541], [7.774, 2.646, 6.192], [4.857, 0.524, 6.61], [4.173, 8.086, 7.219], [5.825, 5.315, 12.759], [3.883, 7.493, 8.712], [3.593, 0.827, 5.626], [8.186, 3.302, 10.128], [1.777, 6.81, 11.387], [6.138, 6.878, 12.472], [1.544, 5.079, 7.58], [6.196, 0.616, 5.711], [9.964, 1.49, 12.27], [2.132, 3.957, 11.206], [9.985, 7.458, 10.337], [0.556, 6.672, 5.853], [9.709, 3.52, 10.588], [9.481, 3.734, 13.74], [10.387, 0.167, 5.979], [2.803, 8.039, 6.358], [2.924, 4.26, 7.349], [8.857, 0.768, 11.362], [10.269, 0.291, 7.589], [4.987, 2.911, 21.341], [8.433, 1.299, 21.756], [6.055, 4.628, 22.777], [3.889, 1.084, 14.555], [1.78, 6.374, 23.754], [4.991, 6.393, 21.282], [9.694, 2.768, 19.48], [1.688, 6.256, 19.924], [5.272, 3.233, 19.197], [3.073, 8.101, 16.969], [2.257, 1.967, 12.589], [8.446, 8.038, 21.824], [9.465, 1.126, 23.532], [5.941, 1.355, 19.687], [0.633, 4.57, 20.297], [6.053, 1.128, 22.785], [8.251, 2.876, 23.879], [3.11, 8.126, 23.716], [6.943, 6.38, 22.159], [7.108, 3.661, 20.031], [5.641, 5.095, 18.008], [1.78, 9.872, 23.758], [3.984, 8.099, 21.86], [6.944, 2.877, 22.16], [1.47, 2.769, 20.059], [8.249, 6.37, 23.874], [7.411, 6.569, 20.003], [1.693, 2.636, 14.918], [2.61, 8.105, 20.264], [2.586, 9.925, 21.924], [9.467, 4.626, 23.519], [5.894, 10.442, 17.09], [8.03, 2.969, 15.024], [3.106, 1.124, 23.705], [0.028, 2.868, 22.816], [4.816, 8.252, 18.451], [6.943, 9.878, 22.162], [8.51, 4.735, 21.773], [2.548, 6.241, 21.88], [8.249, 9.872, 23.885], [0.028, 6.373, 22.818], [0.027, 9.872, 22.827], [6.053, 8.128, 22.786], [0.74, 4.621, 24.592], [4.035, 4.654, 21.902], [4.057, 1.1, 21.906], [4.781, 0.064, 18.781], [9.021, 4.605, 19.726], [0.186, 3.336, 12.231], [7.765, 9.848, 20.304], [9.465, 8.126, 23.528], [8.855, 8.155, 19.778], [3.108, 4.628, 23.704], [1.726, 6.842, 17.994], [1.623, 2.315, 18.211], [3.217, 1.041, 20.015], [4.249, 3.669, 15.334], [10.327, 9.54, 19.397], [2.492, 4.767, 15.152], [4.995, 9.79, 21.125], [0.74, 1.126, 24.601], [9.215, 0.832, 19.819], [8.598, 0.684, 17.948], [7.522, 4.983, 14.973], [2.823, 9.81, 18.133], [1.779, 2.873, 23.752], [0.739, 8.12, 24.599], [4.449, 1.958, 17.748], [1.792, 9.952, 19.879], [3.416, 4.331, 19.883], [0.643, 1.017, 20.628], [2.57, 2.839, 21.91], [10.344, 6.894, 20.062], [6.772, 2.899, 13.333], [0.717, 2.524, 16.657], [8.591, 8.848, 13.59], [4.307, 8.885, 15.613], [7.246, 1.099, 15.277], [0.61, 5.691, 14.77], [5.637, 4.982, 15.937], [3.59, 6.173, 16.061], [6.311, 7.034, 18.27], [7.881, 8.34, 17.949], [0.114, 6.27, 16.709], [10.138, 7.895, 12.927], [7.866, 10.108, 16.573], [8.258, 10.057, 12.307], [9.179, 5.847, 13.991], [2.901, 5.259, 13.214], [7.774, 1.795, 10.667], [9.5, 2.871, 16.366], [1.257, 4.459, 16.773], [9.18, 7.114, 15.509], [5.209, 7.606, 13.573], [5.276, 1.65, 15.91], [9.235, 5.524, 17.965]]}, "structure_after_r2SCAN": {"cell_angstrom": [10.5, 10.5, 30.0], "elements": "O O Si O Si Si Si O O O O Si O O O O O O O Si O Si O Si O Si Si O O Si O Si O O O O O Si O O Si O Si Si O O Si O O O O Si Si O O O Si O Si O O O O O O O O Si O Si Si O O O O O Hf O O Hf Hf Hf O O Hf O O O O O Hf O O Hf Hf Hf Hf O O O O O Hf O Hf O O O Hf O O O O O O O Hf Hf Hf Hf Hf O Hf Hf O O O O O O Hf O O Hf O O O Hf O O Hf O O O O O Ti Ti O O O Zr O Zr O Zr O Zr O Zr O O O O O O Zr O", "tags": "101011100100100101101010100100100100001110111010000001001110011101100010112121111111211222211212121111211221211222221111112121111111211112211111111111111111111111111111", "positions_angstrom": [[3.408, 1.62, 10.333], [4.858, 1.587, 7.868], [4.939, 6.763, 9.773], [4.294, 5.002, 6.946], [6.129, 4.034, 12.226], [3.258, 2.82, 11.434], [0.695, 10.32, 15.531], [9.667, 4.363, 6.35], [8.791, 8.791, 8.494], [0.748, 1.029, 16.564], [9.619, 6.216, 8.014], [8.195, 3.984, 6.971], [4.023, 5.767, 10.643], [8.882, 0.385, 5.399], [7.023, 5.058, 6.615], [10.408, 5.68, 12.168], [2.601, 3.229, 6.134], [4.697, 3.347, 11.825], [7.03, 4.293, 10.881], [2.325, 1.642, 6.235], [9.594, 10.146, 15.107], [7.65, 1.052, 6.245], [1.277, 8.901, 16.112], [9.894, 7.629, 8.75], [1.562, 10.831, 14.243], [5.708, 5.776, 7.203], [1.197, 8.036, 6.474], [6.2, 7.418, 16.107], [0.794, 8.129, 8.072], [0.125, 5.529, 6.92], [7.097, 9.364, 14.77], [8.999, 10.402, 8.499], [2.305, 1.253, 7.838], [5.816, 7.544, 10.922], [0.942, 1.291, 5.492], [7.701, 0.554, 7.797], [5.988, 5.991, 8.79], [3.509, 1.893, 8.745], [9.462, 0.2, 10.006], [7.787, 7.391, 12.869], [2.758, 5.669, 11.629], [0.524, 9.231, 5.622], [5.699, 8.538, 14.984], [2.453, 1.68, 14.188], [6.616, 3.619, 16.456], [8.339, 3.732, 8.568], [0.301, 7.167, 11.665], [3.242, 3.494, 8.754], [4.696, 9.592, 7.311], [5.389, 7.23, 6.541], [7.774, 2.646, 6.192], [4.857, 0.524, 6.61], [4.173, 8.086, 7.219], [5.856, 5.558, 12.757], [3.883, 7.493, 8.712], [3.593, 0.827, 5.626], [8.206, 3.43, 10.159], [1.88, 7.003, 11.314], [6.226, 7.112, 12.456], [1.544, 5.079, 7.58], [6.196, 0.616, 5.711], [10.127, 1.66, 12.148], [2.184, 4.117, 11.156], [10.007, 7.511, 10.329], [0.556, 6.672, 5.853], [9.702, 3.777, 10.614], [9.566, 3.95, 13.709], [10.387, 0.167, 5.979], [2.803, 8.039, 6.358], [2.924, 4.26, 7.349], [8.949, 0.883, 11.378], [10.269, 0.291, 7.589], [4.974, 3.555, 21.324], [8.428, 1.926, 21.756], [6.054, 5.271, 22.772], [3.96, 1.436, 14.618], [1.78, 7.017, 23.748], [4.999, 7.039, 21.278], [9.682, 3.398, 19.532], [1.741, 6.818, 19.925], [5.321, 3.803, 19.214], [3.197, 8.525, 17.006], [2.33, 2.199, 12.617], [8.462, 8.645, 21.811], [9.465, 1.768, 23.526], [6.028, 1.97, 19.717], [0.624, 5.185, 20.367], [6.053, 1.77, 22.779], [8.251, 3.518, 23.873], [3.109, 8.769, 23.71], [6.942, 7.023, 22.153], [7.114, 4.291, 20.072], [5.709, 5.521, 17.96], [1.78, 10.514, 23.752], [3.964, 8.736, 21.85], [6.943, 3.519, 22.154], [1.434, 3.374, 20.103], [8.249, 7.013, 23.869], [7.461, 7.119, 19.995], [1.783, 2.988, 14.949], [2.554, 8.725, 20.26], [2.607, 10.561, 21.918], [9.467, 5.269, 23.514], [5.925, 10.895, 17.158], [8.113, 3.312, 15.017], [3.105, 1.766, 23.7], [0.028, 3.51, 22.81], [4.817, 8.538, 18.41], [6.943, 10.52, 22.157], [8.518, 5.377, 21.779], [2.567, 6.901, 21.895], [8.248, 10.514, 23.879], [0.027, 7.016, 22.813], [0.027, 10.514, 22.822], [6.052, 8.77, 22.78], [0.74, 5.264, 24.586], [4.039, 5.304, 21.903], [4.052, 1.743, 21.914], [4.842, 0.669, 18.829], [9.083, 5.288, 19.739], [0.253, 3.524, 12.2], [7.778, 10.456, 20.312], [9.465, 8.769, 23.522], [8.885, 8.767, 19.769], [3.107, 5.27, 23.698], [1.834, 7.251, 17.981], [1.566, 2.714, 18.309], [3.258, 1.676, 20.021], [4.337, 4.052, 15.344], [10.364, 10.132, 19.439], [2.574, 5.126, 15.177], [5.005, 10.406, 21.071], [0.74, 1.769, 24.595], [9.23, 1.457, 19.825], [8.637, 1.162, 17.956], [7.645, 5.326, 14.925], [2.96, 10.313, 18.147], [1.779, 3.516, 23.746], [0.738, 8.763, 24.594], [4.511, 2.482, 17.773], [1.825, 10.595, 19.831], [3.338, 5.038, 19.912], [0.641, 1.62, 20.685], [2.577, 3.459, 21.915], [10.314, 7.41, 19.929], [6.784, 3.186, 13.392], [0.785, 2.947, 16.686], [8.74, 9.036, 13.748], [4.398, 9.247, 15.582], [7.281, 1.481, 15.306], [0.662, 6.028, 14.797], [5.749, 5.365, 15.872], [3.635, 6.593, 16.004], [6.387, 7.446, 18.23], [7.924, 8.826, 17.939], [0.196, 6.75, 16.665], [10.26, 8.104, 12.884], [7.907, 10.549, 16.605], [8.412, 10.252, 12.431], [9.294, 6.111, 13.922], [2.9, 5.444, 13.192], [7.856, 1.93, 10.735], [9.578, 3.26, 16.37], [1.345, 4.861, 16.801], [9.253, 7.57, 15.31], [5.316, 7.901, 13.542], [5.336, 2.086, 15.93], [9.271, 6.028, 17.864]]}, "run_times": ["melt and quench of 2 cells with the learned potential PET-MAD, 64 runs (168 atoms): 2,771 to 4,837 s each on 4 vCPUs (AMD EPYC, Intel Xeon).", "r²SCAN relaxation, 128 runs (168 atoms): 106 to 725 s each on 16 vCPUs (AMD EPYC, Intel Xeon).", "HSE06 single point, 4 runs (168 atoms): 511 to 561 s each on 16 vCPUs (AMD EPYC)."]}